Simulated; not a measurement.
{"formula": "Fe5Rh6Pt", "space_group": "Cmmm", "property": "Bader charges", "method": {"name": "r²SCAN, with Bader's analysis of the density", "program": "our DFT code", "known_error": "In our tests on over 100 crystals, our DFT code's and VASP's mean charges of an element differed by 0.01 e in the median, and by about 0.3 e at most, in perchlorates, where our DFT code's match a calculation with all the electrons."}, "notes": ["Sites are numbered by element in the order of the structure's list, and are given only where an element's atoms differ by 0.05 e or more.", "A Bader charge is not an oxidation state: in a salt it's usually smaller, and in an alloy it also counts how the atoms share the space.", "Our own script averages the atoms' charges, and gives any maximum of the density on a bond between two like atoms of a non-metal or metalloid to those atoms.", "Electrons between the atoms, as in an electride, count as an atom's unless the density has a maximum there.", "The values leave out spin–orbit coupling.", "The remaining notes are on the crystal's structure and ground state.", "r²SCAN puts the magnetic metals Cr, Fe and Co too low in energy beside many of their compounds, so one that has been made can seem unstable, most of all where that element is among its competing phases.", "The magnetic orders were compared without spin–orbit coupling, which is strong on Rh, and can change which is lowest.", "r²SCAN can give a metal moments that are too large, or that the real one lacks, and can choose the wrong order."], "caution": "The crystal's structure or ground state is in some doubt; see the notes after the results.", "structure": {"cell": {"a": 4.234, "b": 12.713, "c": 6.108}, "sites": [["Fe", "2a", 0, 0, 0], ["Fe", "4i", 0, 0.3327, 0], ["Fe", "4j", 0, 0.3404, 0.5], ["Rh", "4l", 0, 0.5, 0.23], ["Rh", "8n", 0, 0.1718, 0.2444], ["Pt", "2d", 0, 0, 0.5]], "relaxed_in": "r²SCAN", "starting_structure": "a calculated one from the Alexandria database"}, "values": {"mean_charges_e": {"Fe": 0.72, "Rh": -0.5, "Pt": -0.6}, "charges_of_unlike_sites_e": {"Rh1": -0.46, "Rh2": -0.52}, "mean_basin_volumes_Å3": {"Fe": 10.2, "Rh": 16.0, "Pt": 17.1}}, "ground_state": {"method": "r²SCAN", "program": "our DFT code", "energy_above_hull_meV_per_atom": 37, "magnetic_order": "ferromagnetic"}, "notes_on_the_results": {"notes": ["The remaining notes are on the crystal's structure and ground state.", "The crystal's relaxation moved far from the starting structure."]}, "run_times": {"this_property": ["Our DFT code, r²SCAN single point with Bader charges (12 atoms, 540 k-points, spin-polarised): 37 s on 16 vCPUs (AMD EPYC)."]}}